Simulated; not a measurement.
{"formula": "Ba2Cu3RhF12", "space_group": "R-3m", "property": "magnetic ground state among collinear orders", "method": {"name": "r²SCAN+U (U = 3 eV on Cu)", "program": "dft", "known_error": "It can choose the wrong order, or give one to a crystal that really has none, and on three antiferromagnets of divalent Cu in our tests, r²SCAN with a U made the strongest coupling 1.3 to 1.9 times the measured one. Its competing phases and elements may have used any of our builds. Put on one zero, their energies agreed within 0.13 meV per atom in nine of ten, but about one magnetic run in fifty ended in another state."}, "notes": ["The moments are spins alone, and a site's is that within a sphere whose radius is about 0.4 of its atom's shortest bond.", "A label such as F1 counts that element's sites, in the structure's order."], "caution": "Some of these results are doubtful; see the notes after them.", "values": {"magnetic_order": "ferromagnetic", "kind_of_order_is_decided_in_this_method": false, "net_moment_μB_per_formula_unit": 2.0, "magnetisation_T": 0.089, "site_moments_μB": {"Cu": 0.53, "F1": 0.08}, "spin_polarisation_at_fermi_level_percent": -100, "whole_band_gap_of_the_insulating_spin_eV": 2.77, "list_of_orders": [{"order": "parallel spins", "energy_meV_per_magnetic_atom": 0}, {"order": "spins opposed in none of the Cu–Cu pairs at 2.92 Å and all at 8.99 Å", "energy_meV_per_magnetic_atom": 0.0}, {"order": "spins opposed in 1/3 of the Cu–Cu pairs at 2.92 Å and 2/3 at 8.99 Å", "energy_meV_per_magnetic_atom": 9.3}, {"order": "spins opposed in 1/3 of the Cu–Cu pairs at 2.92 Å and 1/6 at 8.99 Å", "energy_meV_per_magnetic_atom": 9.3}]}, "structure": {"cell": {"a": 5.849, "c": 26.5}, "sites": [["Ba", "6c", 0, 0, 0.3835], ["Cu", "9d", 0.5, 0, 0.5], ["Rh", "3a", 0, 0, 0], ["F", "18h", 0.1578, 0.8422, 0.2045], ["F", "18h", 0.1658, 0.8342, 0.9608]], "relaxed_in": "r²SCAN+U (U = 3 eV on Cu)", "starting_structure": "a calculated one from the Alexandria database"}, "ground_state": {"method": "r²SCAN+U", "program": "dft", "energy_above_hull_meV_per_atom": 135}, "notes_on_the_results": {"notes": ["By their coarse meshes of k-points, the list's energies can be several meV off.", "The polarisation is averaged over about 0.1 eV, and is negative since it favours the minority spin.", "The magnetic order is undecided, since the lowest states are too close to rank with confidence. One of them has opposed spins and no net moment, and the values are for another.", "This is the lowest state found from eight collinear starts. The list's distances and energies, per Cu, are from rougher runs with fewer k-points, on the structure relaxed from parallel spins. With the full k-points, and relaxed only where that promised a gain, the best other state lies within 0.1 meV per Cu of it. The list leaves out further states, from +9.3 up.", "The electrons with a U may settle in several states, and this is the lowest that a search found in this cell.", "The ground state's Fermi level lies less than 0.1 eV above a gap of about 0.8 eV, with 1 electron between them for every 18 atoms, and about 0.4 eV below a gap of about 1.5 eV, with 2 holes between them for every 18 atoms. It is a half-metal, with its gap in the majority spin.", "The crystal comes out as a metal with its U, which suits insulators: a U favours moments, and an order of charges or orbitals that would open a gap can be missed."]}}